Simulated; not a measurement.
{"film": "amorphous TiO₂", "guest": "Sb", "method": "Plane-wave PAW DFT in our DFT code, at Γ, in fixed periodic cells with one added atom of the guest. Many starts were proposed by a learned potential, and r²SCAN found every structure here, with a cutoff of 330 eV, coarse grids and a held total spin. Energies are single points at those structures, with a free spin and the program's search for lower electronic states, in r²SCAN, r²SCAN+rVV10 and PBEsol at 570 eV, and in HSE06 and DD-PBE0 at 510 eV. (The cutoffs are smooth, and the program's warnings quote their upper ends, 10% higher.) Another method may prefer another site, spin or path than r²SCAN's. DD-PBE0 is PBE0 with 1/ε∞ of exact exchange, here 0.18. A full shell with a wide gap was tested for a magnetic state only in r²SCAN. There is no spin–orbit coupling, and no thermal or zero-point term. A cell's highest filled and lowest empty Kohn–Sham levels are given where they lie at the guest, shifted for its images, which can put them outside the gap.", "cells": "The film is modelled by 6 periodic cells, with no surface, which were chosen from 8 for a low energy and a wide gap. First the learned potential PET-MAD-S 1.6 quenched them from the melt at a median rate of about 50 K/ps, with springs to keep hot anions from pairing. r²SCAN, in an earlier build of our DFT code, then aged each by keeping whichever of over 100 local disturbances lowered it, and r²SCAN+rVV10 relaxed it to zero stress. This record uses 3 of them.", "check_against_measurements": "We found no measured energy of solution or charge level to check these against. Ten ions' bonds in silica, two silicate glasses and As₂Se₃ were a mean of 3.7% from those in X-ray absorption, and mostly too long, which missed our mark of 3%. The measured ions have compensating charges nearby, which these lack, and six are in a glass of another composition.", "known_errors": "Cells scatter by a median 0.14 eV, and in 10 trials another seed's first search moved the stablest energy by a mean of 0.15 eV (each about 6% of a typical one), and at worst by 0.65 eV. In cells four times as large, 9 energies at charge +1 moved by a mean of 0.02 eV (about 1%), 16 at +2 by 0.10 eV (2%), and 10 at higher charges by 0.25 eV (5%), and at worst by 0.53 eV. About a tenth of charged sites have a potential that is centred away from the guest, and can be further off. VASP's r²SCAN, at the same structures, differed from 21 energies of solution by a mean of 0.04 eV (1.5%). A search twice as hard found a site over 0.1 eV lower for 16 of 81 charges, and ended that much higher for 3. Real films have rarer and deeper sites, and other defects, than a few small cells do, and their density may differ.", "film_alone": {"atoms_in_a_cell": {"O": 72, "Ti": 36}, "density_g_per_cm3": 3.83, "r²SCAN_permittivity_at_Γ_as_a_median_of_three_cells": {"static": 33.0, "optical": 5.44}, "gap_at_Γ_eV": {"r²SCAN": 3.01, "r²SCAN+rVV10": 3.01, "PBEsol": 2.63, "HSE06": 4.2, "DD-PBE0": 4.3}}, "definitions": "An energy of solution is that of moving one atom from its own crystal (rhombohedral Sb, relaxed in each semilocal method on a dense mesh), or from the vacuum, to the lowest site found in a cell. Any electrons go to or from the middle of that method's gap. A real contact sets another Fermi level, and each eV higher adds the charge × 1 eV, so a negative energy needn't mean that the metal dissolves. A charge is the whole cell's, and needn't be the guest's oxidation state. Its images are corrected by Kumagai and Oba's scheme. Charges from −1 to +5 were tried. A learned potential relaxed over 100 starts in a cell, in its voids and its bonds, and at each charge r²SCAN relaxed the lowest few and some others. In cell 1 r²SCAN also started from low sites found there for Rh, Mo and Co. In cell 2 r²SCAN also started from low sites found there for Mo, Au and Ga. In cell 3 r²SCAN also started from low sites found there for Au, Y and Cr. The guest replaces no atom, so a slow reaction with the film could end lower. A charge has values only if r²SCAN leaves no loose electron, hole or spin in the film in at least half of the cells, though the film's own bonds may take up or give a pair of electrons. A level under 0 or over the gap lies in a band. Two of the film's atoms count as bonded up to 0.33 Å over their covalent radii's sum, unless both are Si, Ge, B or P and they share two or more N, O or C neighbours. A bond is listed as broken or made only if their distance also changes by over 0.5 Å, and a metal's contacts with metals, Si or Ge aren't listed.", "stablest_charge_at_mid-gap": {"r²SCAN": "+3", "r²SCAN+rVV10": "+3", "PBEsol": "+3", "HSE06": "+3", "DD-PBE0": "+3"}, "its_mean_energy_of_solution_eV": {"from_its_crystal": {"r²SCAN": -2.66, "r²SCAN+rVV10": -2.9, "PBEsol": -2.64}, "from_the_free_atom": {"r²SCAN": -5.2, "r²SCAN+rVV10": -5.69, "PBEsol": -5.74, "HSE06": -5.5, "DD-PBE0": -5.29}}, "references'_moments_μB": {"the_free_atom": 3.0}, "mean_charge_levels_over_the_valence_edge_eV": {"r²SCAN": {"+5/+3": 1.33}, "r²SCAN+rVV10": {"+5/+3": 1.32}, "PBEsol": {"+5/+3": 0.96}, "HSE06": {"+5/+3": 1.94}, "DD-PBE0": {"+5/+3": 1.94}}, "methods_agree_on": {"the_stablest_charge": true, "the_sign_from_its_crystal": true, "the_sign_from_the_free_atom": true}, "by_charge": {"+3": {"mean_from_its_crystal_eV": {"r²SCAN": -2.66, "r²SCAN+rVV10": -2.9, "PBEsol": -2.64}, "mean_from_the_free_atom_eV": {"r²SCAN": -5.2, "r²SCAN+rVV10": -5.69, "PBEsol": -5.74, "HSE06": -5.5, "DD-PBE0": -5.29}, "r²SCAN_lowest_sites": {"cell 1": {"from_its_crystal_eV": -2.13, "charge_correction_in_that_eV": 0.27, "film's_bonds_changed": {"broken": {"Ti–O": 4}, "made": {"Ti–O": 3}}, "neighbours_Å": "O 2.01, O 2.02, O 2.03", "guest's_Bader_charge_e": 2.08, "cell's_moment_μB": 0, "highest_filled_level": {"over_the_film's_valence_edge_eV": -0.0, "share_on_the_guest": 0.24}, "atoms_within_3.6_Å_of_the_guest_xyz": "O 1.73 1.02 0.11; O -0.67 1.71 0.85; O 0.32 -1.09 1.69; O -0.89 -1.02 -2.31; O -1.81 1.88 -1.50; O -3.04 0.36 0.39; O 2.52 -0.69 -1.78; Ti 0.72 3.07 0.85; O -2.16 -1.21 2.21; O 0.46 0.90 3.24; O 0.54 3.22 -1.09; Ti -2.56 2.32 0.22; Ti -0.58 -0.74 3.37; Ti -1.77 0.51 -2.98; Ti 3.06 0.83 1.50; O -0.15 1.46 -3.23; O 1.77 -3.07 0.52"}, "cell 2": {"from_its_crystal_eV": -3.01, "charge_correction_in_that_eV": -0.05, "film's_bonds_changed": {"broken": {"Ti–O": 13}, "made": {"Ti–O": 12}}, "neighbours_Å": "O 2.04, O 2.04, O 2.10, O 2.53, O 2.65", "guest's_Bader_charge_e": 2.08, "cell's_moment_μB": 0, "highest_filled_level": {"over_the_film's_valence_edge_eV": 0.2, "share_on_the_guest": 0.26}, "atoms_within_3.6_Å_of_the_guest_xyz": "O 1.33 0.60 -1.43; O 1.24 -1.61 0.18; O 0.88 1.18 1.49; O 0.02 2.49 -0.45; O 0.13 -1.72 -2.01; O -2.18 -1.35 -0.81; O -1.64 0.96 -1.96; O -2.82 1.57 0.02; Ti 2.08 -0.99 -2.38; Ti 1.95 2.44 -1.10; Ti 2.21 0.44 2.57; Ti -1.74 2.78 -1.16; Ti 0.15 3.22 1.37; Ti -3.35 0.15 -1.10; Ti 0.70 -3.33 -0.96; O 1.71 -1.46 2.76"}, "cell 3": {"from_its_crystal_eV": -2.85, "charge_correction_in_that_eV": 0.2, "film's_bonds_changed": {"broken": {"Ti–O": 11}, "made": {"Ti–O": 12}}, "neighbours_Å": "O 1.99, O 2.04, O 2.11", "guest's_Bader_charge_e": 2.09, "cell's_moment_μB": 0, "atoms_within_3.6_Å_of_the_guest_xyz": "O 1.23 0.09 1.56; O 0.90 1.57 -0.93; O 1.23 -1.56 -0.69; O -1.90 -0.57 1.89; O -2.12 1.72 0.53; O -1.14 -1.47 -2.09; O 0.76 0.00 -2.97; O -1.63 1.12 -2.35; O -0.05 -2.21 2.18; Ti 0.68 -1.87 -2.54; Ti -0.02 1.89 -2.67; Ti 2.63 1.30 1.97; Ti -2.51 1.11 2.27"}}}, "+4": {"mean_from_its_crystal_eV": {"r²SCAN": -1.86, "r²SCAN+rVV10": -2.11, "PBEsol": -1.75}, "mean_from_the_free_atom_eV": {"r²SCAN": -4.4, "r²SCAN+rVV10": -4.9, "PBEsol": -4.85, "HSE06": -4.62, "DD-PBE0": -4.41}, "r²SCAN_lowest_sites": {"cell 1": {"from_its_crystal_eV": -1.38, "charge_correction_in_that_eV": 0.41, "film's_bonds_changed": {"broken": {"Ti–O": 4}, "made": {"Ti–O": 5}}, "neighbours_Å": "O 1.98, O 2.04, O 2.07, O 2.07, O 2.16", "guest's_Bader_charge_e": 2.46, "cell's_moment_μB": 1.0, "guest's_Hirshfeld_moment_μB": 0.35, "highest_filled_level": {"over_the_film's_valence_edge_eV": 0.76, "share_on_the_guest": 0.31}, "lowest_empty_level": {"over_the_film's_valence_edge_eV": 1.72, "share_on_the_guest": 0.28}, "atoms_within_3.6_Å_of_the_guest_xyz": "O -1.13 1.63 0.02; O 1.40 1.47 -0.06; O 1.22 -0.86 -1.43; O -0.56 -0.35 1.96; O 1.74 -0.84 0.97; O -0.42 1.22 -2.43; O 0.23 -2.98 0.41; Ti 3.02 0.29 -0.46; Ti 0.30 3.10 -0.38; O -1.00 -2.08 -2.16; O -2.08 -2.38 0.52; Ti 2.00 -2.52 -0.19; Ti -1.95 1.93 -1.79; Ti 1.37 -0.59 2.93; Ti -2.15 0.16 2.74; O 1.37 1.28 2.98"}, "cell 2": {"from_its_crystal_eV": -2.22, "charge_correction_in_that_eV": 0.09, "film's_bonds_changed": {"broken": {"Ti–O": 13}, "made": {"Ti–O": 12}}, "neighbours_Å": "O 2.00, O 2.03, O 2.21, O 2.23, O 2.25, O 2.32, O 2.64", "guest's_Bader_charge_e": 2.48, "cell's_moment_μB": 1.0, "guest's_Hirshfeld_moment_μB": 0.32, "highest_filled_level": {"over_the_film's_valence_edge_eV": 0.58, "share_on_the_guest": 0.28}, "lowest_empty_level": {"over_the_film's_valence_edge_eV": 1.35, "share_on_the_guest": 0.28}, "atoms_within_3.6_Å_of_the_guest_xyz": "O 1.48 0.71 -1.14; O 1.16 -1.57 0.56; O 0.74 1.16 1.73; O 0.22 -1.49 -1.64; O -1.34 0.95 -1.53; O -1.97 -1.17 -0.35; O 0.15 2.63 -0.16; Ti 2.25 -0.86 -2.09; O -2.74 1.70 0.32; Ti -1.48 -1.61 -2.44; Ti -3.30 0.25 -0.72; Ti 2.07 2.57 -0.77; Ti 0.81 -3.24 -0.66; Ti -1.61 2.90 -0.80; Ti 2.10 0.50 2.82"}, "cell 3": {"from_its_crystal_eV": -1.98, "charge_correction_in_that_eV": 0.36, "film's_bonds_changed": {"broken": {"Ti–O": 11}, "made": {"Ti–O": 11}}, "neighbours_Å": "O 1.98, O 2.01, O 2.06, O 2.22, O 2.56", "guest's_Bader_charge_e": 2.43, "cell's_moment_μB": 1.0, "guest's_Hirshfeld_moment_μB": 0.3, "highest_filled_level": {"over_the_film's_valence_edge_eV": 0.55, "share_on_the_guest": 0.27}, "lowest_empty_level": {"over_the_film's_valence_edge_eV": 1.31, "share_on_the_guest": 0.27}, "atoms_within_3.6_Å_of_the_guest_xyz": "O 0.83 1.55 -0.93; O 1.22 0.15 1.59; O 1.33 -1.45 -0.60; O -0.98 -1.13 -1.64; O -1.76 -0.46 1.80; O -2.02 1.78 0.50; O 0.00 -2.16 2.20; O 0.81 0.07 -2.99; Ti 0.76 -1.75 -2.47; O -1.65 1.28 -2.39; Ti 0.02 1.92 -2.69; Ti -2.44 1.21 2.25; Ti 2.64 1.36 1.97"}}}, "+5": {"mean_from_its_crystal_eV": {"r²SCAN": -2.3, "r²SCAN+rVV10": -2.54, "PBEsol": -1.92}, "mean_from_the_free_atom_eV": {"r²SCAN": -4.84, "r²SCAN+rVV10": -5.33, "PBEsol": -5.02, "HSE06": -5.18, "DD-PBE0": -4.88}, "r²SCAN_lowest_sites": {"cell 1": {"from_its_crystal_eV": -2.06, "charge_correction_in_that_eV": 0.47, "film's_bonds_changed": {"broken": {"Ti–O": 9}, "made": {"Ti–O": 8}}, "neighbours_Å": "O 1.93, O 1.95, O 1.95, O 1.96, O 2.00, O 2.02", "guest's_Bader_charge_e": 3.15, "cell's_moment_μB": 0, "atoms_within_3.6_Å_of_the_guest_xyz": "O 0.16 -1.90 -0.33; O 0.17 1.82 0.67; O -1.34 0.25 -1.39; O -1.63 -0.14 1.08; O 1.43 0.67 -1.23; O 1.14 -0.49 1.58; Ti 2.00 2.26 -0.05; Ti 1.00 -2.57 1.41; Ti -1.40 -0.60 2.89; O -2.35 -2.14 -0.95; Ti -0.79 -2.66 -1.83; O 3.05 1.17 0.76; Ti -1.14 2.64 1.81; Ti -3.32 -0.24 -0.82; O -0.53 -2.32 2.66"}, "cell 2": {"from_its_crystal_eV": -2.36, "charge_correction_in_that_eV": 0.85, "film's_bonds_changed": {"broken": {"Ti–O": 1}, "made": {"Ti–O": 1}}, "neighbours_Å": "O 1.96, O 1.97, O 2.02, O 2.02, O 2.05, O 2.06", "guest's_Bader_charge_e": 3.06, "cell's_moment_μB": 0, "atoms_within_3.6_Å_of_the_guest_xyz": "O -0.58 -0.62 -1.77; O 0.54 0.79 1.72; O 1.03 -1.72 0.26; O -1.57 -0.62 1.12; O 1.60 0.26 -1.25; O -0.28 1.99 -0.42; O 2.93 0.11 0.71; Ti 1.03 -0.50 -2.96; Ti 2.88 -1.22 -0.65; Ti -0.18 2.94 1.25; O -1.37 -2.82 -0.67; O -1.84 2.11 1.83; Ti -1.57 0.51 2.95; Ti 2.36 0.50 2.45; Ti 0.33 -3.42 0.24; Ti -0.49 2.51 -2.36; O -2.00 1.42 -2.48; Ti -2.48 -2.44 0.88"}, "cell 3": {"from_its_crystal_eV": -2.49, "charge_correction_in_that_eV": 0.65, "film's_bonds_changed": {"broken": {"Ti–O": 14}, "made": {"Ti–O": 13}}, "neighbours_Å": "O 1.95, O 1.97, O 1.98, O 2.09, O 2.11, O 2.16", "guest's_Bader_charge_e": 3.04, "cell's_moment_μB": 0, "atoms_within_3.6_Å_of_the_guest_xyz": "O -0.94 -0.92 -1.44; O 0.97 1.36 -1.03; O 1.33 0.06 1.46; O -1.34 -0.61 1.49; O -1.52 1.44 0.24; O 1.28 -1.62 -0.64; O 0.25 -2.38 2.09; Ti -2.21 1.04 2.04; Ti 0.78 -1.86 -2.50; O 0.83 -0.09 -3.12; Ti 0.12 1.82 -2.77; O -1.59 1.22 -2.76; Ti 2.86 1.20 1.78; O -3.49 -0.52 -0.58; Ti -2.60 -0.23 -2.44"}}}}, "charges_with_no_value": {"−1": "In r²SCAN an electron lies in the film, away from the guest, in most or all of the cells.", "0": "In r²SCAN an electron lies in the film, away from the guest, in most or all of the cells.", "+1": "In r²SCAN an electron lies in the film, away from the guest, in most or all of the cells.", "+2": "In r²SCAN an electron lies in the film, away from the guest, in most or all of the cells."}, "doubts": ["Some of these results are doubtful; see the notes after them."], "notes_on_the_results": {"doubts": ["At charge +3 in cell 2, the film ends 0.10 eV lower in r²SCAN once the guest is taken out again, and that gain isn't counted.", "At charge +4 in cell 2, the program questions the state or energy in PBEsol (unconfirmed_state).", "At charge +4 in cell 2, the film ends 0.10 eV lower in r²SCAN once the guest is taken out again, and that gain isn't counted."]}, "run_times": ["the guest's starting places, by geometry alone, 3 runs: 5 to 7 s each on 4 vCPUs (AMD EPYC 9755).", "relaxations with a learned potential, and not DFT, 42 runs (109 atoms): 5 to 22 s each on one shared H100.", "relaxations at each charge, in r²SCAN at the searches' cutoff, in our DFT code, 3 runs (109 atoms): 96 to 112 s each on one H100.", "relaxations at each charge, in r²SCAN at the searches' cutoff, in our DFT code, 10 runs (109 atoms): 161 to 502 s each on 4 vCPUs (AMD EPYC 9755).", "single points in r²SCAN, then r²SCAN+rVV10, then PBEsol, with the search for lower states, in our DFT code, 12 runs (108 to 109 atoms): 77 to 559 s each on 8 vCPUs (AMD EPYC, AMD EPYC 9755).", "single points in HSE06, then DD-PBE0, with the search for lower states, in our DFT code, 3 runs (108 atoms): 14 to 15 s each on one H200.", "relaxations of the film with the guest taken out, in r²SCAN at the searches' cutoff, in our DFT code, 6 runs (108 atoms): 121 to 419 s each on 4 vCPUs (AMD EPYC 9755).", "single points in r²SCAN, with the search for lower states, in our DFT code, 6 runs (108 atoms): 165 to 252 s each on 8 vCPUs (AMD EPYC 9755).", "single points in HSE06, then DD-PBE0, with the search for lower states, in our DFT code, 2 runs (109 atoms): 351 to 523 s each on 16 vCPUs (AMD EPYC 9755, Intel Xeon Platinum 8259CL).", "single points in HSE06, then DD-PBE0, with the search for lower states, in our DFT code, 7 runs (109 atoms): 16 to 36 s each on one H100.", "the free atom in r²SCAN, in our DFT code (1 atoms): 38 s on 8 vCPUs (AMD EPYC).", "the free atom in r²SCAN+rVV10, in our DFT code (1 atoms): 64 s on 8 vCPUs (AMD EPYC).", "the free atom in PBEsol, in our DFT code (1 atoms): 25 s on 8 vCPUs (AMD EPYC).", "the free atom in HSE06, in our DFT code (1 atoms): 30 s on 8 vCPUs (AMD EPYC).", "the free atom in DD-PBE0, in our DFT code (1 atoms): 35 s on 8 vCPUs (AMD EPYC 9755).", "the guest's own crystal, relaxed in r²SCAN, in our DFT code (2 atoms): 23 s on 8 vCPUs (AMD EPYC).", "the guest's own crystal, relaxed in r²SCAN+rVV10, in our DFT code (2 atoms): 21 s on 8 vCPUs (AMD EPYC).", "the guest's own crystal, relaxed in PBEsol, in our DFT code (2 atoms): 15 s on 8 vCPUs (AMD EPYC)."]}